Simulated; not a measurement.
{"film": "amorphous In–Ga oxide (In:Ga = 1:5)", "defect": "one added H", "method": "Plane-wave PAW DFT in VASP 6.6.1, with the potentials In_d, Ga_d_GW, Zn, O and H, at 450 eV, in a periodic amorphous cell of about 72 metal atoms, made self-consistent at the one k-point (¼, ¼, ¼). Each run begins with a rough one in PBEsol, which in a charged cell gives a BRMIX warning, as it starts from neutral atoms. Every run is a single point at a structure that r²SCAN relaxed in our DFT code, in a cell that a learned potential had quenched. A defect's structure is a minimum from a search about one site. It needn't be the lowest there, nor its charge the stable one. The cell has one defect for about 100 O, and a uniform background cancels any charge. Its O are matched to the perfect film's by the least movement, which also names any vacant site, and a distance from the defect is from the nearest of that site and its H. r²SCAN and LAK are meta-GGAs, and HSE06 is a screened hybrid. A shift is a core electron's binding energy, as XPS sees it, less its element's mean in the perfect cell. An initial-state shift has no hole, and is that of the depth of r²SCAN's 1s level, for the metals too. A shift with the hole comes from the cost in total energy of taking an electron from one atom's O 1s, In 3d, Ga 2p or Zn 2p shell and out of the cell, while the valence electrons relax, without spin, and the atoms and the other core electrons are held. That cost less the 1s level's depth is set against its mean over eight O, or two atoms of that metal, drawn at random from the perfect cell, and the difference is added to the initial-state shift. A defect's cell is aligned with the perfect one on the levels of the half of the atoms that lie furthest from the defect. The atoms described are any hydroxyl's O, the nearest metal to any H on metal and, where electrons are trapped, the nearby metal or pair of metals whose spheres gain most s electrons in r²SCAN. Beside an H, those must also match the metals that hold the electrons in our DFT code. If that leaves no O or no metal, the most changed one is added, which is that within 4 Å whose 1s level the defect moves most, up or down. In, Ga and Zn count as bonded to O within 2.65, 2.35 and 2.5 Å, and to H within 2.45, 2.2 and 2.25, and H to O within 1.3.", "film's_making": "The film is modelled by 8 cubic, periodic and stoichiometric cells of 180 atoms, with no surface and no hydrogen of their own. A learned potential cooled each from a melt, at 10 K/ps from 1,900 to 700 K, at no pressure. r²SCAN relaxed the cells to zero pressure, though a cube keeps a shear stress of about 1 GPa, and aged them: it put a vacancy (neutral, and +2) or a proton at each O, or a hydride beside each metal atom, relaxed, undid that and relaxed again, and kept any form that was over 0.04 eV lower with no O–O or metal–metal bond. A wider search can still find lower ones. A sputtered or ALD film isn't made so, and its structure may differ.", "known_errors": "An initial-state shift can have the wrong sign beside a defect: in our first 450 or so defects, r²SCAN's hole added 0.4 to 1.0 eV at a hydroxyl, and took 0.3 to 1.0 eV from a metal with trapped electrons, 0.2 ± 0.1 from a hydride's metal and 0.1 ± 0.2 from an O beside a vacancy. Beside a charged defect that was alone, with no free carriers, the shifts would be roughly 0.2 eV higher for each positive charge and lower for each negative one, which can be 100% of them, and that isn't added. The few drawn atoms leave the zero of the shifts with a hole unsure by about 0.04 eV, or 8% of a shift of 0.5 eV. In five defects' cells, a cutoff of 600 eV or four k-points moved r²SCAN's shifts by at most 0.01 eV, or 2% of their mean size. Between gases, such shifts were within about 5% of those of PySCF with all electrons, though each metal had only two or three gases. No larger cell was tried, and no second code has repeated a film.", "lab_check": "Against hydroxyls' measured O 1s shifts in eight crystalline hydroxides and oxyhydroxides, r²SCAN's were 14% (0.16 eV) off on average, mostly too small, which passes our bar of 25%. LAK's and HSE06's were 12% off. In amorphous InGaZnO₄, ZnGa₂O₄ and ZnAl₂O₄, seven separations of O 1s from a metal's line, less the same in that metal's own oxide, were 92% (0.23 eV) off in r²SCAN, which misses that bar, though the sources themselves scatter by 0.1 to 0.3 eV. The shifts of metal–metal bonds in GaSe and InSe had the right sign and were 33% too small, but are too few for a test. No shift at a vacancy or a hydride was checked.", "series": "XPS shifts: added H atoms in amorphous In–Ga oxide (In:Ga = 1:5)", "cell": {"name": "cell 7, site 123", "atoms_with_no_defect": "In12 Ga60 O108", "side_Å": 12.94, "film's_density_g/cm³": 5.5}, "charge": "+1", "hydrogen_is": "a hydroxyl", "atoms_within_4_Å_of_the_defect_or_described_below,_by_their_numbers_in_this_cell,_xyz_in_Å": "H 180: 0.00 0.00 0.00; O 103: -0.65 -0.21 -0.69; O 170: 1.70 0.70 1.19; O 123: -0.78 1.65 1.41; Ga 49: 2.06 -1.11 0.93; In 0: -2.46 0.54 0.55; Ga 44: 0.99 2.34 0.46; In 7: 0.18 0.99 -2.39; O 157: 1.56 -2.03 -0.56; Ga 70: -0.04 -2.07 -1.68; O 163: 0.63 -1.50 2.15; O 152: -0.12 2.64 -1.11; Ga 28: -0.90 -2.39 1.43; O 108: -2.20 -1.19 1.88; O 73: -1.22 -2.91 -0.29; In 1: 0.62 0.49 3.11; O 164: 0.83 -0.93 -2.95; O 95: -1.71 -2.03 -2.65; O 143: 2.62 2.65 -0.44; O 173: -3.64 -0.74 -0.70; O 155: -3.08 2.19 -0.56", "atoms": [{"line": "O 1s of atom 103", "is": "a hydroxyl's O", "neighbours_(and_how_many_O_each_metal_has)": "Ga at 2.19 Å (6 O), In at 2.25 Å (5 O), In at 2.31 Å (6 O); H at 0.971 Å", "from_the_defect_Å": 0.97, "in_the_perfect_film": "Ga at 1.98 Å (6 O), In at 2.11 Å (5 O), In at 2.12 Å (5 O)", "moved_from_there_Å": 0.13, "initial-state_shift_in_r²SCAN_eV": 1.03, "of_which_the_change_from_the_perfect_film_eV": 1.68, "shift_with_the_hole_eV": {"r²SCAN": 1.45, "LAK": 1.64, "HSE06": 1.46}}, {"line": "In 3d of atom 7", "is": "the most changed metal within 4 Å", "neighbours": "O at 2.05, 2.11, 2.11, 2.11 and 2.25 Å; nearest metal Ga at 2.97 Å", "from_the_defect_Å": 2.6, "in_the_perfect_film": "O at 2.08, 2.11, 2.12, 2.13 and 2.13 Å; nearest metal Ga at 3.00 Å", "moved_from_there_Å": 0.11, "initial-state_shift_in_r²SCAN_eV": -0.19, "of_which_the_change_from_the_perfect_film_eV": 0.4, "shift_with_the_hole_eV": {"r²SCAN": -0.16, "LAK": -0.17, "HSE06": -0.16}}], "other_atoms_within_4_Å": {"columns": "the atom (and its neighbours), its distance from the defect in Å, its initial-state shift in r²SCAN, and the change in that from the perfect film, in eV", "rows": ["O 170 (InGa2) 2.19 0.34 0.19", "O 123 (In2Ga2) 2.31 -0.01 -0.03", "Ga 49 (4 O) 2.52 0.50 0.15", "In 0 (6 O, was 5 O) 2.57 0.12 0.21", "Ga 44 (5 O) 2.59 0.43 0.17", "O 157 (Ga3) 2.62 0.09 0.20", "Ga 70 (6 O) 2.67 -0.31 0.37", "O 163 (InGa3) 2.70 0.88 0.07", "O 152 (InGa2) 2.87 0.36 0.20", "Ga 28 (4 O) 2.93 0.54 0.06", "O 108 (InGa2) 3.13 0.30 0.03", "O 73 (InGa3) 3.17 0.38 0.11", "In 1 (6 O) 3.21 0.37 0.12", "O 164 (In2Ga) 3.21 -0.63 0.28", "O 95 (Ga3) 3.75 0.24 0.16", "O 143 (Ga3) 3.76 0.23 0.11", "O 173 (InGa2) 3.78 0.30 0.10", "O 155 (InGa2) 3.82 -0.06 0.03"]}, "initial-state_shifts_in_r²SCAN_of_the_cell's_107_O_other_than_a_hydroxyl's": {"mean_change_from_the_perfect_film_of_the_12_within_4_Å_eV": 0.12, "greatest_eV": {"here": 1.13, "at_the_same_sites_in_the_perfect_film": 1.1}, "number_over_+0.8_eV": {"here": 5, "at_the_same_sites_in_the_perfect_film": 4}}, "rough_addition_to_the_shifts_beside_the_defect_if_it_were_alone,_with_no_background_or_free_carriers,_as_a_point_charge_in_the_film's_calculated_static_permittivity_eV": 0.22, "mean_seconds_for_one_hole_on_16_vCPUs,_with_the_last_two_starting_from_r²SCAN's_orbitals": {"the start in PBEsol": 352, "r²SCAN": 612, "LAK": 646, "HSE06": 3646}, "run_times": ["r²SCAN ground state, with core levels and field gradients, in VASP, 2 runs (180 to 181 atoms): 568 to 710 s each on 16 vCPUs (AMD EPYC, Intel Xeon).", "single points with a core hole in r²SCAN, then LAK, then HSE06, in VASP, 2 runs (181 atoms): 5,016 to 5,503 s each on 16 vCPUs (AMD EPYC).", "LAK ground state, with core levels and field gradients, in VASP (181 atoms): 835 s on 16 vCPUs (AMD EPYC).", "HSE06 ground state, with core levels and field gradients, in VASP (181 atoms): 3,407 s on 16 vCPUs (AMD EPYC)."]}